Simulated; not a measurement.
{"formula": "FeCo2Ni3", "space_group": "P2_1/m", "property": "band gap", "method": {"name": "HSE06, without phonons or spin–orbit coupling", "program": "dft", "known_error": "In our tests HSE06 closed several narrow gaps, of up to 0.3 eV, and an optical one of 0.75 eV. A zero can also be false where the real crystal has a lower symmetry."}, "notes": ["The remaining notes are on the crystal's structure and ground state.", "r²SCAN puts the magnetic metals Cr, Fe and Co too low in energy beside many of their compounds, so one that has been made can seem unstable, most of all where that element is among its competing phases.", "r²SCAN can give a metal moments that are too large, or that the real one lacks, and can choose the wrong order."], "values": {"band_gap_eV": 0.0}, "structure": {"cell": {"a": 7.083, "b": 2.468, "c": 7.43, "beta": 90.92}, "sites": [["Fe", "2e", 0.1256, 0.25, 0.2484], ["Co", "2e", 0.1333, 0.25, 0.9176], ["Co", "2e", 0.6217, 0.25, 0.5826], ["Ni", "2e", 0.1284, 0.25, 0.5825], ["Ni", "2e", 0.6252, 0.25, 0.2506], ["Ni", "2e", 0.6231, 0.25, 0.9156]], "relaxed_in": "r²SCAN", "starting_structure": "a calculated one from the Alexandria database"}, "ground_state": {"method": "r²SCAN", "program": "dft", "energy_above_hull_meV_per_atom": 84, "band_gap_eV": 0.0, "magnetic_order": "ferromagnetic"}, "notes_on_the_results": {"notes": ["Neither spin has a gap at the Fermi level in HSE06.", "HSE06's result is from a start with a U on the d or f orbitals (but none in the result), which ends 1 meV per atom below the usual start, with no atom moved."]}, "run_times": {"this_property": ["HSE06 single point with band energies, 2 runs (12 atoms, 132 k-points, bands at 15 k-points, spin-polarised): 1.8 to 3.1 min each on 16 vCPUs (AMD EPYC).", "HSE06 single point (12 atoms, 132 k-points, spin-polarised): 85 s on 16 vCPUs (AMD EPYC).", "Together these used 1.7 vCPU-hours."]}}